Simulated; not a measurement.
{"formula": "MoO2", "space_group": "P4_2/mnm", "property": "relaxed structure and formation energy", "method": {"name": "r²SCAN+U (U = 2.7 eV on Mo)", "program": "dft", "known_error": "On oxides and halides with a U in our tests, it missed measured formation enthalpies by 0.03 eV per atom and volumes by 1% on average."}, "notes": ["A learned potential took the relaxation's first steps, and DFT finished it. No distortion of lower symmetry was looked for, except any that an order of spins or orbitals brings, so the crystal may be unstable against one.", "The hull is built from a list of measured and predicted phases of these elements, in the same method. Most of those were relaxed by a learned potential and then loosely by DFT, which in a few left the potential's cell as it was.", "The energies of the metals with a U, and of O₂, F₂ and Cl₂, each have a shift that is fitted to measured formation enthalpies.", "The states at the Fermi level are averaged over about 0.1 eV.", "The formation energy is relative to Mo's fitted energy and O₂'s fitted energy.", "r²SCAN+U can choose the wrong magnetic order, or give one to a crystal that really has none."], "caution": "Some of these results are doubtful; see the notes after them.", "values": {"formation_energy_eV_per_atom": -2.053, "energy_above_hull_meV_per_atom": 0, "band_gap_eV": 0.0, "states_at_fermi_level_per_eV_per_atom": 0.1, "unenhanced_sommerfeld_coefficient_mJ_per_K2_per_mol_of_atoms": 0.23, "density_g_per_cm3": 6.13, "volume_Å3_per_atom": 11.56, "magnetic_order": "ferromagnetic", "kind_of_order_is_decided_in_this_method": true, "net_moment_μB_per_formula_unit": 2.0, "dimensions_of_bonding": 3, "is_polar": false, "nearest_neighbours_Å": {"Mo–O": 2.0}, "neighbours": {"Mo": "6 O (2 at 2.00 and 4 at 2.06 Å) [MoO₆ octahedron, angles 78 to 102°]", "O": "3 Mo (1 at 2.00 and 2 at 2.06 Å)"}, "shortest_distances_of_other_pairs_Å": {"Mo–Mo": 3.2}, "lowest_mixture_of_other_formulas": [{"formula": "Mo6O11", "space_group": "P-1", "share_of_atoms": 0.773, "formation_energy_eV_per_atom": -1.967, "structure_is_by_analogy": true}, {"formula": "Mo4O11", "space_group": "Pnma", "share_of_atoms": 0.227, "formation_energy_eV_per_atom": -1.925, "structure_is_from": "the Materials Project"}], "energy_above_that_mixture_meV_per_atom": -95}, "measured": ["Measured on MoO2 (distorted rutile, P21/c): density 6.47 g/cm³.", "Measured on MoO2 (tugarinovite, P21/c): density 6.46 g/cm³.", "Measured on MoO2 (rutile-type): density 6.47 g/cm³.", "Measured: formation enthalpy -130 kcal/mol (tetragonal, TiO2 type, 298 K).", "Measured: formation enthalpy -130 kcal/mol, or -1.879 eV/atom (tetragonal, TiO2 type, 298 K).", "Measured: volume 11.02 Å³/atom (diffraction)."], "structure": {"cell": {"a": 4.655, "c": 3.201}, "sites": [["Mo", "2a", 0, 0, 0], ["O", "4f", 0.3033, 0.3033, 0]], "relaxed_in": "r²SCAN+U (U = 2.7 eV on Mo)", "before_relaxation": {"source": "a calculated one from the Materials Project", "space_group": "P2_1/c", "cell": {"a": 5.541, "b": 4.869, "c": 5.641, "beta": 120.18}, "sites": [["Mo", "4e", 0.2299, 0.0078, 0.2132], ["O", "4e", 0.1118, 0.719, 0.3777], ["O", "4e", 0.3906, 0.1979, 0.5917]]}}, "notes_on_the_results": {"notes": ["One compound that might be among its lowest competing phases, Mo₄O₁₁ (from the Materials Project, space group Pna2_1, with 60 atoms in its primitive cell), went uncalculated, so the energy above the hull may be too low.", "The crystal's relaxation moved far from the starting structure.", "The crystal's relaxation began in space group P2_1/c with 12 atoms in the primitive cell, and ended within 0.03 Å of the higher symmetry of space group P4_2/mnm.", "Learned potentials relaxed some other structures of this formula and put them higher, and DFT didn't calculate them, so one may still be lower.", "Occupations of the d shells' natural orbitals, out of 1 for each spin, with U = 2.7 eV on Mo: Mo, majority 0.98, 0.86, 0.54, 0.37, 0.35 and minority 0.31, 0.29, 0.15, 0.14, 0.11.", "The electrons with a U may settle in several states, and this is the lowest that a search found in this cell.", "Its electrons could fill whole bands, but these overlap the next by at least 1.52 eV.", "The crystal comes out as a metal with its U, which suits insulators: a U favours moments, and an order of charges or orbitals that would open a gap can be missed.", "A U works against bonds between atoms of Mo or W, and favours moments in their place: in our tests with r²SCAN, it removed the pairs of MoO₂'s measured structure, and took the real La₂Mo₂O₇ from 9 to 67 meV per atom above the hull. Here such atoms have moments and lie near enough to bond, so those moments, the structure and any gap may be false, and the crystal may seem more stable than it is."]}, "run_times": {"relaxation_and_ground_state": ["r²SCAN+U single point, 12 runs: from 5 s (12 atoms, 36 k-points, spin-polarised, light settings) to 36 s (12 atoms, 64 k-points, spin-polarised) on 4 vCPUs, summing to 3.3 min.", "r²SCAN+U single point, 33 runs (spin-polarised): from 7 s (12 atoms, 192 k-points, light settings) to 2.0 min (24 atoms, 336 k-points) on 16 vCPUs, summing to 14 min.", "r²SCAN+U search for the lowest filling of the orbitals, 2 runs (12 atoms, spin-polarised, light settings): 11 s (36 k-points) and 2.2 min (3×3×3 k-mesh) on 4 vCPUs (AMD EPYC).", "r²SCAN+U relaxation, 15 runs: from 31 s (12 atoms, 120 k-points, spin-polarised, 3 steps) to 3.9 min (24 atoms, 72 k-points, spin-polarised, 14 steps) on 16 vCPUs (AMD EPYC), summing to 27 min.", "r²SCAN+U single point with band energies (6 atoms, 1,296 k-points, bands at 463 k-points, spin-polarised): 23 s on 16 vCPUs (Intel Xeon).", "r²SCAN+U single point with band energies (6 atoms, 1,296 k-points, bands at 12 k-points, spin-polarised): 26 s on 4 vCPUs (AMD EPYC).", "Together these used 11 vCPU-hours."]}}